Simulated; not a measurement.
{"formula": "La8Ga2Al", "space_group": "C2/m", "property": "plasma frequency and Fermi velocity", "method": {"name": "r²SCAN", "program": "The DFT code and BoltzTraP2 26.3.1", "known_error": "In our tests on 28 metals, its plasma frequencies missed the measured ones by 13% in the median and were mostly too high, most of all in the magnets Fe and FeSn, at 1.7 and 2.6 times the measured."}, "notes": ["BoltzTraP2 interpolated the bands from 3707 irreducible k-points. The sums over the Fermi surface are at 300 K, without spin–orbit coupling. The plasma frequency is Drude's, unscreened. All electrons are taken to have one mean free path λ, which isn't calculated. Correlations that make electrons heavier are left out."], "values": {"plasma_frequency_eV": 2.27, "rms_fermi_velocity_1e5_m_per_s": 2.86, "resistivity_times_mean_free_path_1e-16_ohm_m2": 29.4, "lowest_plasma_frequency_eV": 1.84, "highest_plasma_frequency_eV": 2.62, "resistivity_times_mean_free_path_along_best_axis_1e-16_ohm_m2": 22.9, "resistivity_times_mean_free_path_along_worst_axis_1e-16_ohm_m2": 44.5}, "structure": {"cell": {"a": 8.919, "b": 14.661, "c": 5.847, "beta": 114.13}, "sites": [["La", "4g", 0, 0.23, 0], ["La", "4i", 0.4033, 0, 0.1981], ["La", "8j", 0.1924, 0.1121, 0.5595], ["Ga", "4h", 0, 0.3052, 0.5], ["Al", "2a", 0, 0, 0]], "relaxed_in": "r²SCAN", "starting_structure": "a calculated one from the Alexandria database"}, "ground_state": {"method": "r²SCAN", "program": "dft", "energy_above_hull_meV_per_atom": 87, "magnetic_order": "none"}, "notes_on_the_results": {"notes": ["The plasma frequency is 2.62 eV at 19° from the normal to the bc plane, 2.28 at 19° from c and 1.84 along b, with a root mean square of 2.27. On their own k-mesh, these sums have 0.76 states per eV and atom at the Fermi level.", "The resistivity times λ is 22.9 × 10⁻¹⁶ Ω m² at 8° from [101], 28.0 at 17° from [10−1] and 44.5 along b, with a harmonic mean of 29.4."]}, "run_times": {"this_property": ["r²SCAN single point with band energies, 10 runs (11 atoms, 147 k-points): from 15 s (bands at 69 k-points) to 3.0 min (bands at 1,853 k-points) on 16 vCPUs, summing to 14 min.", "BoltzTraP2, band interpolation and Boltzmann transport, 4 runs (11 atoms, 8 bands): from 3 s (69 irreducible k-points) to 7 s (1,256 irreducible k-points) on 4 vCPUs (AMD EPYC), summing to 17 s.", "BoltzTraP2, band interpolation and Boltzmann transport (11 atoms, 8 bands, 3,707 irreducible k-points): 32 s on 32 vCPUs (AMD EPYC).", "Together these used 4.1 vCPU-hours."]}}